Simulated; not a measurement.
{"formula": "Na2PtO3", "space_group": "C2/c", "property": "Seebeck coefficient against doping and temperature", "of": {"carriers": "electrons"}, "method": {"name": "Boltzmann equation at a constant relaxation time, on r²SCAN's bands with spin–orbit coupling", "program": "The DFT code and BoltzTraP2 26.3.1", "known_error": "In our only tests with gaps over 1 eV in r²SCAN, on three oxides and TiCoSb, whose gaps reach 2.2 eV, it fell short of all 14 measured coefficients, typically by a third. Our checks add no k-points between the lines that a note describes, so a value can occasionally be off by several times what they show, above all where many bands cross near an edge, as in a supercell."}, "notes": ["Each mass is that of one parabolic band with as many electrons and the same conductivity or Seebeck coefficient.", "The values without an axis are for grains of all orientations side by side. In so low a symmetry the axes are the conductivity's principal ones, which are found anew at each doping and temperature.", "While one sign of carrier conducts, the coefficient depends on how the relaxation time changes with energy, and not on its length. The second set of values has scattering in proportion to the density of states, which in doped crystals missed measurements by more, nearly always falling short, and sometimes had the wrong sign.", "The highest power factor is sought among the dopings of 10¹⁷ to 10²¹ per cm³ that give the coefficient the carriers' own sign, and leave the Fermi level within 0.5 eV of the gap.", "Doping only moves the Fermi level in the static crystal's bands, which is crude at 10²¹ per cm³. Phonon drag and polarons are left out, and whether the crystal can be so doped or so heated isn't calculated.", "The remaining notes are on the crystal's structure and ground state.", "A real form can lie above another if it is made at high pressure or temperature. DFT can also misrank two forms, as r²SCAN puts rutile above anatase, and hcp Co above bcc.", "In our tests on compounds of Rh, Ir, Pd, Pt or Au with oxygen or a halogen, the gap in r²SCAN was typically 30 to 50% narrower than HSE06's, which may itself be too wide."], "structure": {"cell": {"a": 5.432, "b": 9.411, "c": 10.655, "beta": 99.92}, "sites": [["Na", "4c", 0.25, 0.25, 0], ["Na", "4e", 0, 0.5848, 0.25], ["Na", "8f", 0.239, 0.4202, 0.4999], ["Pt", "4e", 0, 0.2506, 0.25], ["Pt", "4e", 0, 0.9176, 0.25], ["O", "8f", 0.1037, 0.0843, 0.1454], ["O", "8f", 0.1451, 0.2354, 0.6453], ["O", "8f", 0.1449, 0.4043, 0.1455]], "relaxed_in": "r²SCAN", "starting_structure": "a measured one from the Crystallography Open Database"}, "values": {"net_doping_per_cm3": [1e+18, 1e+19, 1e+20, 1e+21], "seebeck_coefficient_microvolt_per_K": {"300 K": [-631, -434, -241, -84], "600 K": [-719, -521, -324, -139], "900 K": [-764, -565, -368, -175]}, "seebeck_coefficient_with_scattering_by_density_of_states_microvolt_per_K": {"300 K": [-573, -376, -185, -42], "600 K": [-662, -464, -268, -91], "900 K": [-712, -514, -317, -128]}, "seebeck_coefficient_by_axis_microvolt_per_K": {"best conducting": {"300 K": [-638, -440, -248, -93], "600 K": [-726, -528, -331, -143], "900 K": [-766, -568, -370, -175]}, "second": {"300 K": [-617, -420, -226, -96], "600 K": [-736, -538, -341, -160], "900 K": [-784, -585, -388, -196]}, "third": {"300 K": [-636, -438, -246, -50], "600 K": [-685, -486, -289, -96], "900 K": [-726, -527, -329, -135]}}, "conductivity_over_relaxation_time_1e18_per_ohm_m_s": {"300 K": [0.014, 0.14, 1.4, 11], "600 K": [0.011, 0.11, 1.1, 9.5], "900 K": [0.0089, 0.089, 0.88, 7.7]}, "conductivity_over_relaxation_time_by_axis_1e18_per_ohm_m_s": {"best conducting": {"300 K": [0.019, 0.19, 1.8, 16], "600 K": [0.016, 0.16, 1.5, 14], "900 K": [0.013, 0.13, 1.2, 11]}, "second": {"300 K": [0.013, 0.13, 1.2, 10], "600 K": [0.01, 0.1, 1.0, 9.2], "900 K": [0.0087, 0.087, 0.86, 8.0]}, "third": {"300 K": [0.012, 0.12, 1.2, 8.0], "600 K": [0.0082, 0.082, 0.79, 5.7], "900 K": [0.0054, 0.054, 0.53, 4.1]}}, "undoped_seebeck_coefficient_microvolt_per_K": {"900 K": -262}, "undoped_seebeck_coefficient_with_scattering_by_density_of_states_microvolt_per_K": {"900 K": -726}, "undoped_seebeck_coefficient_by_axis_microvolt_per_K": {"best conducting": {"900 K": -240}, "second": {"900 K": -48}, "third": {"900 K": -923}}, "undoped_conductivity_over_relaxation_time_1e18_per_ohm_m_s": {"900 K": 0.00012}, "undoped_conductivity_over_relaxation_time_by_axis_1e18_per_ohm_m_s": {"best conducting": {"900 K": 0.00017}, "second": {"900 K": 0.00014}, "third": {"900 K": 5e-05}}, "undoped_carriers_of_each_sign_per_cm3": {"900 K": 8300000000000000.0}, "fermi_level_above_the_conduction_band_bottom_eV": {"300 K": [-0.13, -0.07, 0.0, 0.1], "600 K": [-0.31, -0.19, -0.07, 0.08], "900 K": [-0.53, -0.35, -0.17, 0.03]}, "conductivity_mass_in_electron_masses": {"300 K": [2.0, 2.0, 2.0, 2.5], "600 K": [2.5, 2.5, 2.5, 3.0], "900 K": [3.2, 3.2, 3.2, 3.6]}, "seebeck_mass_in_electron_masses": {"300 K": [2.9, 2.9, 2.9, 2.9], "600 K": [2.9, 2.9, 2.9, 2.8], "900 K": [2.7, 2.7, 2.7, 2.6]}, "highest_power_factor_over_relaxation_time_1e10_W_per_m_K2_s": {"300 K": 10, "600 K": 19, "900 K": 24}, "doping_at_that_power_factor_per_cm3": {"300 K": 4e+20, "600 K": 7e+20, "900 K": 9e+20}, "seebeck_coefficient_at_that_power_factor_microvolt_per_K": {"300 K": -147, "600 K": -171, "900 K": -184}, "gap_of_these_bands_eV": 1.88}, "ground_state": {"method": "r²SCAN", "program": "dft", "energy_above_hull_meV_per_atom": 6, "magnetic_order": "none"}, "notes_on_the_results": {"notes": ["The bands have a gap of 1.88 eV, against a gap of 1.90 eV without spin–orbit coupling.", "Within 0.3 eV of their bottom, the conduction bands have minima at a point near k = (0.64, 0, −0.31) (2 valleys). Here k is in the reciprocal axes of the conventional cell. Valleys with a barrier of under 15 meV between them count as one. Where two bands cross, the interpolation can make the crossing look like a valley.", "The sums count the calculated bands' states within 1.2 eV of the band edges, with BoltzTraP2's limit on the Fermi function's argument (fd._FD_XMAX) set to 60. For the second set, our script finds the mean squared velocity at each energy in bins of 0.005 meV, on up to eight randomly shifted k-meshes.", "BoltzTraP2 interpolated the bands from 515 k-points that symmetry leaves distinct, and misses further points near the edges by about 1 meV. The crystal's lattice planes lie up to 10.5 Å apart, so each k-point near a band edge was put on a line of 12 across the zone, at right angles to those planes. As a check, the sums were repeated with lines of half as many, and with a Fourier series that is smoother from one line to the next, each time with other random shifts. That changes the given tables of Seebeck coefficients and conductivities by 4% or less, with a coefficient's size taken as at least 86 μV/K and at most 500.", "The undoped values hang on the gap, and the coefficient above all on the assumption that electrons and holes have the same relaxation time. At 900 K they hold only for a perfect crystal, since a real one's defects can outnumber so few carriers. At 300 and 600 K so few carriers cross the gap that they aren't given.", "The remaining notes are on the crystal's structure and ground state.", "The crystal lies 6 meV per atom above another structure of this formula, a measured one (COD 1539411) in space group Fddd."]}, "run_times": {"this_property": ["r²SCAN+SOC single point with band energies, 3 runs (24 atoms, 40 k-points): from 18 s (bands at 47 k-points) to 64 s (bands at 100 k-points) on 16 vCPUs (AMD EPYC), summing to 2.1 min.", "r²SCAN+SOC single point with band energies, 2 runs (24 atoms, 40 k-points, bands at 157 k-points): 1.9 to 4.5 min each on 16 vCPUs (Intel Xeon).", "BoltzTraP2, band interpolation and Boltzmann transport, 3 runs (24 atoms, 17 bands): from 17 s (260 irreducible k-points) to 27 s (515 irreducible k-points) on 4 vCPUs (AMD EPYC), summing to 67 s.", "BoltzTraP2, band interpolation and search for valleys (24 atoms, 17 bands, 207 irreducible k-points): 2 s on 4 vCPUs (Intel Xeon).", "Together these used 2.4 vCPU-hours."]}}